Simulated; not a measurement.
{"formula": "Ba2Pt3Ga", "space_group": "Pmm2", "property": "relaxed structure and formation energy", "method": {"name": "r²SCAN", "program": "our DFT code", "known_error": "On alloys and other crystals with few anions or none in our tests, it missed measured formation enthalpies by 0.05 eV per atom and volumes by 1.5% on average. Its competing phases and elements may have used any of our builds. Put on one zero, their energies agreed within 0.13 meV per atom in nine of ten, but about one magnetic run in fifty ended in another state."}, "notes": ["A learned potential took the relaxation's first steps, and DFT finished it. No distortion of lower symmetry was looked for, except any that an order of spins or orbitals brings, so the crystal may be unstable against one.", "The values with spin–orbit coupling rest on a further run, with no atom moved. All the others leave it out. In our tests on six compounds, our DFT code and VASP differed by 0.01 eV per atom on average in the coupling's effect on the formation energy.", "The hull is built from a list of measured and predicted phases of these elements, in the same method. Most of those were relaxed by a learned potential and then loosely by DFT, which in a few left the potential's cell as it was.", "In our tests the cohesive energies of 22 transition metals missed by 0.4 eV per atom on average, and a compound carries its elements' errors in proportion.", "The states at the Fermi level are averaged over about 0.1 eV.", "A label such as Ba1 counts that element's sites, in the structure's order.", "The formation energy is relative to bcc Ba, fcc Pt and α-Ga.", "Our list of phases has no other structure of this formula, so none was compared."], "structure": {"cell": {"a": 4.29, "b": 4.61, "c": 7.945}, "sites": [["Ba", "1a", 0, 0, 0], ["Ba", "1c", 0.5, 0, 0.4615], ["Pt", "1b", 0, 0.5, 0.3243], ["Pt", "1b", 0, 0.5, 0.6532], ["Pt", "1d", 0.5, 0.5, 0.1193], ["Ga", "1d", 0.5, 0.5, 0.8123]], "relaxed_in": "r²SCAN", "before_relaxation": {"source": "a calculated one from the Alexandria database", "space_group": "Pmm2", "cell": {"a": 4.363, "b": 4.649, "c": 7.961}, "sites": [["Ba", "1a", 0, 0, 0], ["Ba", "1c", 0.5, 0, 0.4638], ["Pt", "1b", 0, 0.5, 0.325], ["Pt", "1b", 0, 0.5, 0.6561], ["Pt", "1d", 0.5, 0.5, 0.1239], ["Ga", "1d", 0.5, 0.5, 0.8143]]}}, "values": {"formation_energy_eV_per_atom": -0.836, "energy_above_hull_meV_per_atom": 75, "cohesive_energy_eV_per_atom": 4.83, "band_gap_eV": 0.0, "states_at_fermi_level_per_eV_per_atom": 0.5, "unenhanced_sommerfeld_coefficient_mJ_per_K2_per_mol_of_atoms": 1.17, "density_g_per_cm3": 9.82, "volume_Å3_per_atom": 26.19, "magnetic_order": "none", "formation_energy_with_spin_orbit_eV_per_atom": -0.793, "band_gap_with_spin_orbit_eV": 0.0, "states_at_fermi_level_with_spin_orbit_per_eV_per_atom": 0.5, "dimensions_of_bonding": 3, "is_polar": true, "nearest_neighbours_Å": {"Pt–Ga": 2.44, "Pt–Pt": 2.61, "Ba–Pt": 3.29}, "neighbours": {"Ba1": "8 Pt (4 at 3.29, 2 at 3.46 and 2 at 3.59 Å) and 4 Ga at 3.48 Å", "Ba2": "10 Pt (4 at 3.33, 4 at 3.50 and 2 at 3.56 Å) and 2 Ga at 3.62 Å", "Pt1": "3 Pt (1 at 2.61 and 2 at 2.69 Å) and 6 Ba (4 at 3.33 and 2 at 3.46 Å)", "Pt2": "2 Ga at 2.49 Å, 1 Pt at 2.61 Å and 6 Ba (4 at 3.50 and 2 at 3.59 Å)", "Pt3": "1 Ga at 2.44 Å, 2 Pt at 2.69 Å and 6 Ba (4 at 3.29 and 2 at 3.56 Å)", "Ga": "3 Pt (1 at 2.44 and 2 at 2.49 Å) and 6 Ba (4 at 3.48 and 2 at 3.62 Å)"}, "lowest_mixture_of_other_formulas": [{"formula": "Ba2Pt3", "space_group": "Cmce", "share_of_atoms": 0.556, "formation_energy_eV_per_atom": -0.903, "structure_is_from": "OQMD"}, {"formula": "BaPt2Ga2", "space_group": "P2_1/c", "share_of_atoms": 0.278, "formation_energy_eV_per_atom": -0.92, "structure_is_from": "the Materials Project"}, {"formula": "BaPtGa", "space_group": "P2_13", "share_of_atoms": 0.167, "formation_energy_eV_per_atom": -0.92, "structure_is_from": "OQMD"}], "energy_above_that_mixture_meV_per_atom": 75}, "notes_on_the_results": {"notes": ["No lower state came from starting with parallel spins."]}, "run_times": {"relaxation_and_ground_state": ["The learned potential PET-MAD, first guess at the structure, which DFT may not use (6 atoms): 15 s on 4 vCPUs (AMD EPYC).", "Our DFT code, r²SCAN single point, 5 runs (6 atoms): from 15 s (192 k-points, light settings) to 41 s (576 k-points) on 4 vCPUs (AMD EPYC), summing to 2.2 min.", "Our DFT code, r²SCAN relaxation (6 atoms, 252 k-points, 5 steps): 31 s on 4 vCPUs (AMD EPYC).", "Our DFT code, r²SCAN single point with band energies (6 atoms, 280 k-points, bands at 254 k-points): 16 s on 16 vCPUs (AMD EPYC).", "Our DFT code, r²SCAN single point with density of states (6 atoms, 128 k-points, 1,024-point k-mesh for the density of states): 31 s on 4 vCPUs (AMD EPYC).", "Our DFT code, r²SCAN+SOC single point with density of states (6 atoms, 128 k-points, 1,024-point k-mesh for the density of states): 29 s on 16 vCPUs (AMD EPYC).", "Together these used 26 vCPU-minutes."]}}